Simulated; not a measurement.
{"material": "amorphous Si₀.₇Hf₀.₃O₂ on Si", "family": "amorphous insulators on silicon, germanium and other cubic channels", "design": {"channel": "Si", "host": "Si", "guest": "Hf", "share": 0.3, "nitrogen": 0}, "what": "one periodic stack of amorphous Si₀.₇Hf₀.₃O₂ and Si(001), with two interfaces", "formula": "Hf12O96Si116", "method": "A stack is periodic, with two abrupt interfaces on Si(001), and has no native oxide, interlayer, hydrogen or fixed charge. The insulator has just enough extra anions to take the electrons of the faces' cut bonds. The insulator was melted and quenched between the faces by the learned potential PET-MAD, with every mass set to 25 u, under restraints that keep the channel whole, its back bonds free of anions, the anions apart and the film unpolarised. Then r²SCAN relaxed it for up to about eight steps at one k-point, with the channel's inner planes held, and lined up the two sides by the potentials at their atoms. The insulator's edges are medians over 6 cells of the glass alone, which PET-MAD quenched and r²SCAN relaxed. They are from PBE0 with 1/ε∞ of exact exchange, in one snapshot of PET-MAD's zero-point and 300 K vibrations. The channel's edges are HSE06's at r²SCAN's lattice, with the valence edge raised as spin–orbit coupling raises r²SCAN's. The code is our DFT code, but for the channel's lattice and spin–orbit shift and the glass's ε∞, which are VASP's.", "check_against_measurements": {"summary": "This method failed its check, against internal photoemission from one group on 12 channels and photoemission from seven groups on silicon. Between channels, a change in the insulator's conduction edge over the channel's valence edge was 0.68 eV off (root mean square), where 0.5 was allowed and predicting no change gives 0.70. A change of insulator was 0.69 eV off for electrons, against 0.64, and 0.87 for holes, against 0.92. Without silica, both were about twice as far off as predicting no change. Against internal photoemission, the conduction edges of insulators other than silica lay 0.5 eV too low on silicon, on average, and 0.5 eV too high on germanium. Barriers for holes were 0.7 eV too high on average, and Al₂O₃'s and HfO₂'s on silicon 0.9 to 2.3 eV too high. Nine of the alloy channels weren't compared, SiGe among them. The channel's gap, which the barrier for electrons subtracts, is unchecked, as are the density, the permittivity and the bonds.", "properties": {}}, "caveats": ["The potential feels no long-range field, and it sets where the ions near the interface end up, and so the interface's dipole. Melting eight pairs again in r²SCAN moved their mean barriers by up to 0.7 eV, and the standard errors leave that out.", "A stack has a gap if r²SCAN gives it over 0.3 eV at its one k-point. The others are averaged in, and the mean is unsound if they are the majority.", "By our own rule, a cell is partly crystallised if its cations' strongest Bragg peak is over half a perfect crystal's. Glassy ones have 0.15 to 0.4 of it, and some lie between.", "The hybrid's gaps of these glasses can miss those of real films by about 2 eV either way. Silica's is 9.9 eV against a measured 8.9 (Afanas'ev and Stesmans, 2000)."], "against_photoemission": "This very pair wasn't compared. In the check's Si₀.₆Hf₀.₄O₂ on Si, the insulator's conduction edge over the channel's valence edge is 0.28 eV above one group's measured value, and the barrier for holes is 1.22 eV above one group's measured value. This design may miss by another amount.", "this_stack": {"electron_barrier_ev": 2.695, "hole_barrier_ev": 4.634, "r2scan_gap_at_one_k_point_ev": 1.317}, "mean_of_all_stacks": {"electron_barrier_ev": 2.41, "hole_barrier_ev": 4.919, "percent_with_a_gap": 90.0}, "partly_crystallised": false, "strongest_bragg_peak_of_the_cations": 0.195, "mean_atom_of_the_channel_faces": {"bonds_to_insulator_anions": 2.0, "bonds_to_insulator_cations": 0.0, "bonds_along_the_face": 0.0, "share_with_under_four_bonds": 0.0}, "largest_force_left_ev_angstrom": 0.126, "quench_ps": 13.8, "structure_from_learned_potential": {"lattice_angstrom": [[10.88, 0.0, 0.0], [0.0, 10.88, 0.0], [0.0, 0.0, 32.047]], "sites_fractional": [["Si", 0.0308, 0.0309, 0.4236], ["Si", 0.2276, 0.2507, 0.4291], ["Si", 0.0096, 0.5468, 0.4246], ["Si", 0.2434, 0.7237, 0.4178], ["Si", 0.5053, 0.0236, 0.4234], ["Si", 0.7235, 0.2249, 0.4232], ["Si", 0.5403, 0.5267, 0.4262], ["Si", 0.7411, 0.7396, 0.4172], ["Si", 0.1145, 0.3845, 0.3867], ["Si", 0.3698, 0.1413, 0.3838], ["Si", 0.1346, 0.8815, 0.3823], ["Si", 0.385, 0.613, 0.3807], ["Si", 0.6291, 0.3762, 0.3823], ["Si", 0.8748, 0.1234, 0.3835], ["Si", 0.6216, 0.8846, 0.3823], ["Si", 0.8773, 0.633, 0.3754], ["Si", 0.9981, 0.254, 0.3415], ["Si", 0.2556, 0.0067, 0.3398], ["Si", 0.0077, 0.7602, 0.3381], ["Si", 0.2482, 0.4953, 0.3405], ["Si", 0.5004, 0.255, 0.3399], ["Si", 0.7517, 0.0011, 0.3396], ["Si", 0.5008, 0.7517, 0.3399], ["Si", 0.7521, 0.4985, 0.3383], ["Si", 0.125, 0.125, 0.2971], ["Si", 0.375, 0.375, 0.2971], ["Si", 0.125, 0.625, 0.2971], ["Si", 0.375, 0.875, 0.2971], ["Si", 0.625, 0.125, 0.2971], ["Si", 0.875, 0.375, 0.2971], ["Si", 0.625, 0.625, 0.2971], ["Si", 0.875, 0.875, 0.2971], ["Si", 0.0, 0.0, 0.2546], ["Si", 0.25, 0.25, 0.2546], ["Si", 0.0, 0.5, 0.2546], ["Si", 0.25, 0.75, 0.2546], ["Si", 0.5, 0.0, 0.2546], ["Si", 0.75, 0.25, 0.2546], ["Si", 0.5, 0.5, 0.2546], ["Si", 0.75, 0.75, 0.2546], ["Si", 0.125, 0.375, 0.2122], ["Si", 0.375, 0.125, 0.2122], ["Si", 0.125, 0.875, 0.2122], ["Si", 0.375, 0.625, 0.2122], ["Si", 0.625, 0.375, 0.2122], ["Si", 0.875, 0.125, 0.2122], ["Si", 0.625, 0.875, 0.2122], ["Si", 0.875, 0.625, 0.2122], ["Si", 0.0, 0.25, 0.1697], ["Si", 0.25, 0.0, 0.1697], ["Si", 0.0, 0.75, 0.1697], ["Si", 0.25, 0.5, 0.1697], ["Si", 0.5, 0.25, 0.1697], ["Si", 0.75, 0.0, 0.1697], ["Si", 0.5, 0.75, 0.1697], ["Si", 0.75, 0.5, 0.1697], ["Si", 0.125, 0.125, 0.1273], ["Si", 0.375, 0.375, 0.1273], ["Si", 0.125, 0.625, 0.1273], ["Si", 0.375, 0.875, 0.1273], ["Si", 0.625, 0.125, 0.1273], ["Si", 0.875, 0.375, 0.1273], ["Si", 0.625, 0.625, 0.1273], ["Si", 0.875, 0.875, 0.1273], ["Si", 0.0009, 0.9999, 0.082], ["Si", 0.2477, 0.2503, 0.0838], ["Si", 0.0012, 0.4985, 0.0844], ["Si", 0.251, 0.7524, 0.0851], ["Si", 0.5028, 0.9987, 0.0855], ["Si", 0.7471, 0.2509, 0.0845], ["Si", 0.4998, 0.497, 0.0843], ["Si", 0.7533, 0.7497, 0.0842], ["Si", 0.1209, 0.3707, 0.0401], ["Si", 0.3777, 0.125, 0.0438], ["Si", 0.1411, 0.8836, 0.0395], ["Si", 0.3697, 0.6188, 0.0438], ["Si", 0.6239, 0.3761, 0.0399], ["Si", 0.8663, 0.1243, 0.041], ["Si", 0.628, 0.8741, 0.0425], ["Si", 0.8818, 0.629, 0.0416], ["Si", 0.9711, 0.266, 0.9987], ["Si", 0.3032, 0.9788, 0.995], ["Si", 0.033, 0.7366, 0.002], ["Si", 0.2255, 0.5183, 0.9994], ["Si", 0.5089, 0.2322, 0.9992], ["Si", 0.7181, 0.024, 0.9977], ["Si", 0.4883, 0.754, 0.0047], ["Si", 0.7749, 0.4828, 0.0009], ["Si", 0.6997, 0.6918, 0.5638], ["Si", 0.6833, 0.9378, 0.695], ["Hf", 0.5352, 0.7624, 0.8624], ["O", 0.9799, 0.6085, 0.8491], ["Si", 0.1289, 0.502, 0.6479], ["O", 0.3929, 0.9613, 0.619], ["O", 0.9541, 0.4861, 0.7593], ["O", 0.6038, 0.3811, 0.8288], ["O", 0.7558, 0.6633, 0.6097], ["O", 0.6387, 0.1611, 0.8999], ["O", 0.6429, 0.0595, 0.8339], ["O", 0.1122, 0.4147, 0.6077], ["O", 0.7068, 0.0428, 0.5221], ["Hf", 0.9832, 0.0153, 0.6031], ["Si", 0.3923, 0.2867, 0.6685], ["Hf", 0.8907, 0.7534, 0.831], ["Si", 0.5781, 0.4778, 0.7925], ["O", 0.1309, 0.6328, 0.4308], ["O", 0.5887, 0.6039, 0.5462], ["O", 0.4442, 0.2673, 0.9522], ["Si", 0.6543, 0.9363, 0.8083], ["O", 0.132, 0.4144, 0.8304], ["Si", 0.418, 0.5606, 0.6602], ["O", 0.2138, 0.5947, 0.8655], ["Si", 0.0269, 0.8606, 0.9186], ["O", 0.5427, 0.6245, 0.8042], ["O", 0.3087, 0.2827, 0.8024], ["O", 0.5255, 0.4825, 0.4742], ["Si", 0.0848, 0.5077, 0.7363], ["O", 0.0157, 0.8558, 0.6345], ["O", 0.3226, 0.0423, 0.9501], ["O", 0.2211, 0.7858, 0.6753], ["O", 0.6466, 0.6487, 0.8904], ["O", 0.6301, 0.3637, 0.5378], ["Hf", 0.49, 0.7322, 0.7516], ["Si", 0.1354, 0.7652, 0.6353], ["Si", 0.3314, 0.3614, 0.7598], ["O", 0.1289, 0.1389, 0.4356], ["O", 0.6076, 0.1278, 0.4411], ["O", 0.4535, 0.6506, 0.6213], ["O", 0.8686, 0.1138, 0.8715], ["O", 0.9863, 0.979, 0.4686], ["Si", 0.3888, 0.3931, 0.9279], ["O", 0.2895, 0.4571, 0.9582], ["O", 0.2389, 0.8423, 0.8461], ["O", 0.4805, 0.1724, 0.6557], ["O", 0.5895, 0.8562, 0.7224], ["O", 0.2125, 0.4499, 0.7523], ["Si", 0.8063, 0.0863, 0.7552], ["O", 0.551, 0.686, 0.9652], ["O", 0.7568, 0.9517, 0.7731], ["O", 0.2344, 0.2655, 0.5554], ["O", 0.9784, 0.8247, 0.9652], ["Hf", 0.4758, 0.0785, 0.9127], ["Si", 0.1735, 0.2776, 0.6016], ["O", 0.7543, 0.2738, 0.4694], ["O", 0.4391, 0.965, 0.4645], ["O", 0.5602, 0.9177, 0.8992], ["O", 0.2666, 0.5463, 0.6565], ["O", 0.8152, 0.6786, 0.5322], ["O", 0.3715, 0.0834, 0.8651], ["O", 0.1483, 0.2085, 0.8655], ["O", 0.1133, 0.8998, 0.7337], ["O", 0.8209, 0.7766, 0.4586], ["Si", 0.3352, 0.3038, 0.5199], ["O", 0.3324, 0.355, 0.8829], ["O", 0.104, 0.6565, 0.7317], ["O", 0.4442, 0.2059, 0.5116], ["O", 0.7204, 0.8439, 0.8436], ["O", 0.7346, 0.0731, 0.7099], ["Si", 0.0516, 0.9748, 0.7723], ["Si", 0.3458, 0.8733, 0.4892], ["O", 0.0522, 0.6349, 0.6383], ["O", 0.5759, 0.0744, 0.5844], ["O", 0.8257, 0.5956, 0.7017], ["Si", 0.9003, 0.6943, 0.4915], ["O", 0.0542, 0.4324, 0.9046], ["O", 0.1364, 0.7595, 0.9136], ["O", 0.5075, 0.4791, 0.9234], ["O", 0.6962, 0.482, 0.7602], ["O", 0.6083, 0.9651, 0.6524], ["O", 0.7272, 0.5287, 0.9557], ["Hf", 0.7514, 0.9909, 0.892], ["O", 0.9383, 0.5627, 0.4701], ["O", 0.1507, 0.0499, 0.7986], ["O", 0.9527, 0.0651, 0.7496], ["O", 0.2159, 0.7706, 0.5939], ["O", 0.0881, 0.9894, 0.9052], ["O", 0.9028, 0.8477, 0.8897], ["O", 0.8087, 0.0033, 0.5952], ["Si", 0.0861, 0.5164, 0.8649], ["O", 0.2731, 0.2681, 0.6387], ["O", 0.5262, 0.8609, 0.803], ["Hf", 0.7183, 0.2417, 0.8436], ["O", 0.0041, 0.211, 0.9538], ["O", 0.3965, 0.4341, 0.5365], ["Hf", 0.9833, 0.2598, 0.8944], ["O", 0.6376, 0.6392, 0.4307], ["Hf", 0.8622, 0.7056, 0.6568], ["O", 0.3888, 0.8562, 0.9895], ["Si", 0.5084, 0.0496, 0.6298], ["O", 0.4561, 0.4392, 0.7656], ["Hf", 0.3939, 0.7993, 0.592], ["Si", 0.539, 0.4746, 0.5254], ["O", 0.0653, 0.4497, 0.6891], ["Si", 0.6862, 0.9832, 0.5674], ["O", 0.125, 0.6243, 0.9868], ["Hf", 0.6266, 0.2021, 0.5085], ["O", 0.3507, 0.2805, 0.7171], ["O", 0.8728, 0.3762, 0.9894], ["O", 0.2657, 0.312, 0.474], ["O", 0.8145, 0.6785, 0.7806], ["O", 0.7991, 0.8538, 0.6803], ["Si", 0.6072, 0.5847, 0.9335], ["O", 0.3162, 0.7722, 0.7516], ["O", 0.8462, 0.3453, 0.8673], ["O", 0.6454, 0.8353, 0.5664], ["O", 0.2108, 0.9344, 0.4955], ["O", 0.0692, 0.1733, 0.6082], ["O", 0.7743, 0.2015, 0.7836], ["Si", 0.2355, 0.3165, 0.8454], ["Hf", 0.2034, 0.02, 0.8566], ["Si", 0.0661, 0.9114, 0.5045], ["O", 0.4608, 0.416, 0.657], ["O", 0.7703, 0.981, 0.9534], ["O", 0.0251, 0.7679, 0.5039], ["Si", 0.1911, 0.7775, 0.7258], ["O", 0.3232, 0.756, 0.4594], ["O", 0.5978, 0.1153, 0.9846], ["O", 0.9911, 0.8731, 0.8031], ["O", 0.3872, 0.7245, 0.8933], ["O", 0.4048, 0.8293, 0.5321], ["Si", 0.2441, 0.7325, 0.8797], ["O", 0.0359, 0.9699, 0.5492], ["O", 0.4671, 0.6219, 0.7024], ["Si", 0.8221, 0.5584, 0.7517]]}, "structure_after_r2scan": {"lattice_angstrom": [[10.88, 0.0, 0.0], [0.0, 10.88, 0.0], [0.0, 0.0, 32.047]], "sites_fractional": [["Si", 0.0311, 0.0262, 0.4242], ["Si", 0.2254, 0.2454, 0.4288], ["Si", 0.0112, 0.5436, 0.4237], ["Si", 0.2435, 0.7198, 0.4177], ["Si", 0.5037, 0.0205, 0.4236], ["Si", 0.725, 0.2219, 0.4227], ["Si", 0.5391, 0.5217, 0.426], ["Si", 0.7379, 0.7348, 0.4184], ["Si", 0.1144, 0.3811, 0.3867], ["Si", 0.3688, 0.1384, 0.384], ["Si", 0.1347, 0.8787, 0.3828], ["Si", 0.3846, 0.61, 0.3806], ["Si", 0.6292, 0.3731, 0.3822], ["Si", 0.8755, 0.119, 0.3837], ["Si", 0.6209, 0.8813, 0.3831], ["Si", 0.876, 0.6319, 0.376], ["Si", 0.9975, 0.2517, 0.3413], ["Si", 0.2544, 0.0049, 0.3397], ["Si", 0.0064, 0.7587, 0.3383], ["Si", 0.2471, 0.4938, 0.3402], ["Si", 0.4992, 0.2531, 0.3398], ["Si", 0.7501, 0.9987, 0.3396], ["Si", 0.5003, 0.7497, 0.3399], ["Si", 0.7514, 0.4978, 0.3382], ["Si", 0.125, 0.125, 0.2971], ["Si", 0.375, 0.375, 0.2971], ["Si", 0.125, 0.625, 0.2971], ["Si", 0.375, 0.875, 0.2971], ["Si", 0.625, 0.125, 0.2971], ["Si", 0.875, 0.375, 0.2971], ["Si", 0.625, 0.625, 0.2971], ["Si", 0.875, 0.875, 0.2971], ["Si", 0.0, 0.0, 0.2546], ["Si", 0.25, 0.25, 0.2546], ["Si", 0.0, 0.5, 0.2546], ["Si", 0.25, 0.75, 0.2546], ["Si", 0.5, 0.0, 0.2546], ["Si", 0.75, 0.25, 0.2546], ["Si", 0.5, 0.5, 0.2546], ["Si", 0.75, 0.75, 0.2546], ["Si", 0.125, 0.375, 0.2122], ["Si", 0.375, 0.125, 0.2122], ["Si", 0.125, 0.875, 0.2122], ["Si", 0.375, 0.625, 0.2122], ["Si", 0.625, 0.375, 0.2122], ["Si", 0.875, 0.125, 0.2122], ["Si", 0.625, 0.875, 0.2122], ["Si", 0.875, 0.625, 0.2122], ["Si", 0.0, 0.25, 0.1697], ["Si", 0.25, 0.0, 0.1697], ["Si", 0.0, 0.75, 0.1697], ["Si", 0.25, 0.5, 0.1697], ["Si", 0.5, 0.25, 0.1697], ["Si", 0.75, 0.0, 0.1697], ["Si", 0.5, 0.75, 0.1697], ["Si", 0.75, 0.5, 0.1697], ["Si", 0.125, 0.125, 0.1273], ["Si", 0.375, 0.375, 0.1273], ["Si", 0.125, 0.625, 0.1273], ["Si", 0.375, 0.875, 0.1273], ["Si", 0.625, 0.125, 0.1273], ["Si", 0.875, 0.375, 0.1273], ["Si", 0.625, 0.625, 0.1273], ["Si", 0.875, 0.875, 0.1273], ["Si", 0.0, 0.0001, 0.0826], ["Si", 0.2466, 0.2506, 0.0844], ["Si", 0.9996, 0.4988, 0.0842], ["Si", 0.2504, 0.7518, 0.0859], ["Si", 0.5023, 0.9988, 0.0864], ["Si", 0.747, 0.251, 0.0845], ["Si", 0.5002, 0.4963, 0.0847], ["Si", 0.7531, 0.749, 0.0846], ["Si", 0.1184, 0.3683, 0.0404], ["Si", 0.374, 0.1221, 0.0451], ["Si", 0.1391, 0.8826, 0.0409], ["Si", 0.3668, 0.6156, 0.0452], ["Si", 0.6241, 0.3769, 0.0396], ["Si", 0.8644, 0.1225, 0.0412], ["Si", 0.6251, 0.8723, 0.0437], ["Si", 0.8783, 0.6276, 0.0409], ["Si", 0.9685, 0.2639, 0.9991], ["Si", 0.3006, 0.9745, 0.9972], ["Si", 0.0329, 0.7348, 0.0039], ["Si", 0.2234, 0.5163, 0.0009], ["Si", 0.5073, 0.2289, 0.0021], ["Si", 0.7142, 0.0207, 0.9994], ["Si", 0.4849, 0.7508, 0.0075], ["Si", 0.774, 0.4815, 0.9992], ["Si", 0.7001, 0.6776, 0.5631], ["Si", 0.6858, 0.9177, 0.6964], ["Hf", 0.5028, 0.7767, 0.8716], ["O", 0.9764, 0.5935, 0.8513], ["Si", 0.1264, 0.4812, 0.6464], ["O", 0.3953, 0.9317, 0.6218], ["O", 0.9589, 0.4612, 0.7586], ["O", 0.6054, 0.3647, 0.8263], ["O", 0.7523, 0.6482, 0.6096], ["O", 0.6373, 0.1569, 0.9011], ["O", 0.6372, 0.0405, 0.8373], ["O", 0.1075, 0.3961, 0.6059], ["O", 0.7068, 0.0366, 0.5226], ["Hf", 0.9807, 0.9979, 0.603], ["Si", 0.3864, 0.2643, 0.6678], ["Hf", 0.8791, 0.7334, 0.8332], ["Si", 0.5815, 0.4499, 0.7863], ["O", 0.1314, 0.6302, 0.4323], ["O", 0.5849, 0.594, 0.546], ["O", 0.4379, 0.262, 0.9551], ["Si", 0.6476, 0.9152, 0.8121], ["O", 0.1363, 0.4025, 0.83], ["Si", 0.4137, 0.5406, 0.6601], ["O", 0.2134, 0.587, 0.8637], ["Si", 0.0226, 0.8507, 0.9185], ["O", 0.5396, 0.5929, 0.7941], ["O", 0.3106, 0.2644, 0.8031], ["O", 0.5217, 0.4731, 0.4738], ["Si", 0.089, 0.4814, 0.7351], ["O", 0.0125, 0.835, 0.6332], ["O", 0.3179, 0.0373, 0.9517], ["O", 0.2144, 0.7689, 0.6755], ["O", 0.6195, 0.6515, 0.8916], ["O", 0.6288, 0.3547, 0.5375], ["Hf", 0.4844, 0.7159, 0.7516], ["Si", 0.1333, 0.745, 0.6347], ["Si", 0.3331, 0.3318, 0.758], ["O", 0.1275, 0.1345, 0.4379], ["O", 0.6073, 0.1252, 0.4409], ["O", 0.4534, 0.629, 0.6214], ["O", 0.8671, 0.0983, 0.8738], ["O", 0.9857, 0.9715, 0.469], ["Si", 0.384, 0.3874, 0.9298], ["O", 0.2838, 0.4535, 0.9591], ["O", 0.2916, 0.8302, 0.8565], ["O", 0.4754, 0.1515, 0.6548], ["O", 0.5936, 0.8366, 0.7245], ["O", 0.2172, 0.4249, 0.7514], ["Si", 0.8066, 0.0611, 0.7597], ["O", 0.5538, 0.6776, 0.9704], ["O", 0.7562, 0.9278, 0.7787], ["O", 0.2345, 0.2502, 0.554], ["O", 0.9822, 0.823, 0.9662], ["Hf", 0.4733, 0.0846, 0.9169], ["Si", 0.171, 0.26, 0.5996], ["O", 0.7568, 0.2693, 0.4691], ["O", 0.4391, 0.9624, 0.4654], ["O", 0.5494, 0.9163, 0.9075], ["O", 0.2632, 0.5285, 0.6545], ["O", 0.8168, 0.6607, 0.5326], ["O", 0.3754, 0.0831, 0.8674], ["O", 0.1497, 0.1922, 0.8641], ["O", 0.0989, 0.8701, 0.7353], ["O", 0.817, 0.7687, 0.4604], ["Si", 0.335, 0.294, 0.519], ["O", 0.3303, 0.3438, 0.8847], ["O", 0.1085, 0.6295, 0.7312], ["O", 0.4455, 0.1978, 0.511], ["O", 0.71, 0.8271, 0.8486], ["O", 0.7401, 0.0483, 0.7139], ["Si", 0.0521, 0.9451, 0.776], ["Si", 0.3466, 0.8673, 0.489], ["O", 0.05, 0.6148, 0.638], ["O", 0.5712, 0.0519, 0.5853], ["O", 0.8335, 0.5799, 0.7015], ["Si", 0.8992, 0.6827, 0.4913], ["O", 0.0594, 0.4164, 0.9038], ["O", 0.1258, 0.7453, 0.9113], ["O", 0.5052, 0.4688, 0.9268], ["O", 0.7062, 0.4522, 0.7571], ["O", 0.6102, 0.9507, 0.6548], ["O", 0.7259, 0.5267, 0.9536], ["Hf", 0.7483, 0.9783, 0.894], ["O", 0.9379, 0.5529, 0.4693], ["O", 0.1628, 0.0127, 0.7998], ["O", 0.954, 0.0427, 0.7573], ["O", 0.2168, 0.7498, 0.594], ["O", 0.0908, 0.9749, 0.9035], ["O", 0.8963, 0.836, 0.8916], ["O", 0.8064, 0.9894, 0.5955], ["Si", 0.0873, 0.5036, 0.8644], ["O", 0.2693, 0.2513, 0.637], ["O", 0.5187, 0.8405, 0.8066], ["Hf", 0.716, 0.2279, 0.8449], ["O", 0.0014, 0.2043, 0.9544], ["O", 0.3947, 0.4237, 0.5369], ["Hf", 0.9838, 0.2447, 0.8944], ["O", 0.6347, 0.635, 0.433], ["Hf", 0.8625, 0.6884, 0.6557], ["O", 0.3859, 0.8518, 0.9909], ["Si", 0.507, 0.0266, 0.6307], ["O", 0.4664, 0.3941, 0.7595], ["Hf", 0.3948, 0.7768, 0.5909], ["Si", 0.5364, 0.4643, 0.5247], ["O", 0.0682, 0.4245, 0.6879], ["Si", 0.685, 0.9702, 0.5666], ["O", 0.1258, 0.6243, 0.9875], ["Hf", 0.6282, 0.1953, 0.5069], ["O", 0.3393, 0.2474, 0.7157], ["O", 0.8737, 0.3759, 0.9883], ["O", 0.2656, 0.3073, 0.4736], ["O", 0.819, 0.6521, 0.7818], ["O", 0.8011, 0.8348, 0.6807], ["Si", 0.5988, 0.5812, 0.935], ["O", 0.3095, 0.7588, 0.753], ["O", 0.8469, 0.3305, 0.8678], ["O", 0.6485, 0.8217, 0.5652], ["O", 0.2103, 0.9248, 0.4962], ["O", 0.0683, 0.1544, 0.607], ["O", 0.7718, 0.1788, 0.7864], ["Si", 0.2378, 0.3028, 0.8456], ["Hf", 0.2145, 0.0069, 0.8583], ["Si", 0.0655, 0.9003, 0.504], ["O", 0.4551, 0.3954, 0.6594], ["O", 0.7671, 0.9749, 0.9553], ["O", 0.0233, 0.7574, 0.5038], ["Si", 0.1869, 0.7553, 0.7259], ["O", 0.3255, 0.7505, 0.4591], ["O", 0.5944, 0.1126, 0.9854], ["O", 0.9945, 0.8473, 0.8089], ["O", 0.38, 0.6939, 0.9085], ["O", 0.4046, 0.8217, 0.5322], ["Si", 0.2487, 0.7134, 0.8862], ["O", 0.0341, 0.9538, 0.5496], ["O", 0.4559, 0.6057, 0.7027], ["Si", 0.8281, 0.5355, 0.7509]]}, "definitions": "The barrier for holes is the channel's valence edge less the insulator's, and that for electrons is the insulator's conduction edge less the channel's. By our own rule, the glass's valence edge passes over one filled level for every 20 anions, which in oxides usually puts it 0.2 to 0.7 eV under the highest, and with nitrogen can put it further. Its conduction edge passes over up to as many empty levels that are spread over fewer than ten atoms.", "run_times": ["r²SCAN and HSE06 on the channel's crystal in our DFT code (8 atoms): 26 s on 16 vCPUs (Intel Xeon).", "melt, quench and vibrations of the glass with PET-MAD, 6 runs (111 atoms): 2,100 to 2,562 s each on 4 vCPUs (AMD EPYC).", "r²SCAN relaxation of the glass in our DFT code, 6 runs (111 atoms): 136 to 384 s each on 16 vCPUs (AMD EPYC, Intel Xeon).", "levels of the glass in our DFT code, once with HSE06 and twice with dielectric-dependent PBE0, 6 runs (111 atoms): 381 to 595 s each on 16 vCPUs (AMD EPYC, Intel Xeon).", "melt and quench of the insulator on the channel with PET-MAD, 10 runs (224 atoms): 524 to 1,527 s each on 16 vCPUs (AMD EPYC, Intel Xeon).", "r²SCAN relaxation of the stack in our DFT code, 10 runs (224 atoms): 107 to 235 s each on 16 vCPUs (AMD EPYC, Intel Xeon)."]}